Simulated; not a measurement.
{"formula": "C4H6MnN6O3", "space_group": "P2_1/c", "property": "Bader charges", "method": {"name": "r²SCAN+rVV10, with Bader's analysis of the density", "program": "our DFT code", "known_error": "In our tests on over 100 crystals, our DFT code's and VASP's mean charges of an element differed by 0.01 e in the median, and by about 0.3 e at most, in perchlorates, where our DFT code's match a calculation with all the electrons."}, "notes": ["Sites are numbered by element in the order of the structure's list, and are given only where an element's atoms differ by 0.05 e or more.", "A Bader charge is not an oxidation state: in a salt it's usually smaller, and in an alloy it also counts how the atoms share the space.", "Our own script averages the atoms' charges, and gives any maximum of the density on a bond between two like atoms of a non-metal or metalloid to those atoms.", "The remaining notes are on the crystal's structure and ground state.", "Without a U, the gap in r²SCAN+rVV10 of a compound with moments on an open d shell can be several times too narrow.", "r²SCAN+rVV10 can choose the wrong magnetic order, or give one to a crystal that really has none."], "caution": "The crystal's structure or ground state is in some doubt; see the notes after the results.", "values": {"mean_charges_e": {"Mn": 1.61, "C": 1.79, "O": -1.25, "N": -1.46, "H": 0.63}, "charges_of_unlike_sites_e": {"O1": -1.28, "O2": -1.22, "O3": -1.25, "N1": -1.45, "N2": -1.44, "N3": -1.51, "N4": -1.5, "N5": -1.44, "N6": -1.43}, "mean_basin_volumes_Å3": {"Mn": 10.0, "C": 7.0, "O": 17.7, "N": 18.6, "H": 2.0}}, "structure": {"cell": {"a": 7.406, "b": 11.062, "c": 12.046, "beta": 118.79}, "sites": [["Mn", "2a", 0, 0, 0], ["Mn", "2d", 0.5, 0, 0.5], ["C", "4e", 0.0696, 0.142, 0.3814], ["C", "4e", 0.1167, 0.1036, 0.7799], ["C", "4e", 0.1441, 0.2415, 0.6521], ["C", "4e", 0.2222, 0.6322, 0.1047], ["O", "4e", 0.339, 0.5422, 0.5885], ["O", "4e", 0.4784, 0.6602, 0.4449], ["O", "4e", 0.3847, 0.6017, 0.8216], ["N", "4e", 0.0448, 0.063, 0.8397], ["N", "4e", 0.1, 0.1709, 0.0907], ["N", "4e", 0.127, 0.6546, 0.1686], ["N", "4e", 0.2001, 0.1408, 0.714], ["N", "4e", 0.2474, 0.134, 0.4187], ["N", "4e", 0.3206, 0.6145, 0.0543], ["H", "4e", 0.3719, 0.6958, 0.3674], ["H", "4e", 0.3775, 0.598, 0.5397], ["H", "4e", 0.2358, 0.5907, 0.7709], ["H", "4e", 0.4015, 0.035, 0.0836], ["H", "4e", 0.5683, 0.0833, 0.7397], ["H", "4e", 0.5713, 0.7274, 0.4885]], "relaxed_in": "r²SCAN+rVV10", "starting_structure": "a measured one from the Crystallography Open Database"}, "ground_state": {"method": "r²SCAN+rVV10", "program": "our DFT code", "energy_above_hull_meV_per_atom": 230, "magnetic_order": "antiferromagnetic"}, "notes_on_the_results": {"notes": ["The remaining notes are on the crystal's structure and ground state.", "The crystal's relaxation moved far from the starting structure.", "Its volume ends 8% smaller than in the measured structure from which it began. The calculation leaves out thermal and zero-point expansion."]}, "run_times": {"this_property": ["Our DFT code, r²SCAN+rVV10 single point with Bader charges (160 atoms, 3×3×3 k-mesh, spin-polarised): 18 min on 16 vCPUs (AMD EPYC)."]}}